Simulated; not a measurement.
{"formula": "K2B2S7", "space_group": "C2/c", "property": "relaxed structure and formation energy", "method": {"name": "r²SCAN", "program": "dft", "known_error": "On compounds other than oxides and halides in our tests, it missed measured formation enthalpies by 0.06 eV per atom and volumes by 1.6% on average. Its competing phases and elements may have used any of our builds. Put on one zero, their energies agreed within 0.13 meV per atom in nine of ten, but about one magnetic run in fifty ended in another state."}, "notes": ["A learned potential took the relaxation's first steps, and DFT finished it. No distortion of lower symmetry was looked for, except any that an order of spins or orbitals brings, so the crystal may be unstable against one.", "The hull is built from a list of measured and predicted phases of these elements, in the same method. Most of those were relaxed by a learned potential and then loosely by DFT, which in a few left the potential's cell as it was.", "A label such as S1 counts that element's sites, in the structure's order.", "The formation energy is relative to bcc K, α-rhombohedral B and orthorhombic S₈.", "Our list of phases has no other structure of this formula, so none was compared.", "The gap in r²SCAN is typically 20 to 30% too narrow, by our tests."], "values": {"formation_energy_eV_per_atom": -0.769, "energy_above_hull_meV_per_atom": 0, "cohesive_energy_eV_per_atom": 3.93, "band_gap_eV": 2.89, "gap_is_direct": false, "least_direct_gap_eV": 3.02, "density_g_per_cm3": 2.13, "volume_Å3_per_atom": 23.01, "magnetic_order": "none", "dimensions_of_bonding": 3, "is_polar": false, "nearest_neighbours_Å": {"B–S": 1.91, "K–S": 3.22}, "neighbours": {"K": "9 S at 3.22 to 3.63 Å [1 more S at 4.03 Å]", "B": "4 S (2 at 1.91 and 2 at 1.92 Å)", "S1": "2 B at 1.92 Å (100° apart) and 2 K at 3.46 Å", "S2": "1 B at 1.92 Å, 1 S at 2.09 Å (B–S–S 96°) and 3 K (1 at 3.29, 1 at 3.45 and 1 at 3.46 Å)", "S3": "1 B at 1.91 Å, 1 S at 2.09 Å (B–S–S 108°) and 3 K (1 at 3.29, 1 at 3.31 and 1 at 3.63 Å)", "S4": "1 B at 1.91 Å, 1 S at 2.09 Å (B–S–S 105°) and 2 K at 3.22 and 3.31 Å"}, "shortest_distances_of_other_pairs_Å": {"K–B": 3.77}, "lowest_mixture_of_other_formulas": [{"formula": "KBS3", "space_group": "P2_1/c", "share_of_atoms": 0.909, "formation_energy_eV_per_atom": -0.824, "structure_is_by_analogy": true}, {"formula": "S", "share_of_atoms": 0.091}], "energy_above_that_mixture_meV_per_atom": -19}, "measured": ["Measured at an unlisted temperature: a = 14.740 Å, b = 6.827 Å, c = 11.660 Å and β = 122.45° (Hammerschmidt et al., Zeitschrift für anorganische und allgemeine Chemie, 1994; COD 1510733). The relaxed volume is 2.3% larger. In the measured cell, the relaxed fractional coordinates put every atom within 0.05 Å of its measured place.", "Measured: volume 22.50 Å³/atom (diffraction)."], "structure": {"cell": {"a": 14.943, "b": 6.846, "c": 11.811, "beta": 123.06}, "sites": [["K", "8f", 0.1012, 0.2307, 0.0228], ["B", "8f", 0.1164, 0.2756, 0.3512], ["S", "4e", 0, 0.4552, 0.25], ["S", "8f", 0.0773, 0.02, 0.2704], ["S", "8f", 0.1368, 0.2943, 0.5253], ["S", "8f", 0.2305, 0.3769, 0.3408]], "relaxed_in": "r²SCAN", "before_relaxation": {"source": "a measured one from the Crystallography Open Database", "space_group": "C2/c", "cell": {"a": 14.74, "b": 6.827, "c": 11.66, "beta": 122.45}, "sites": [["K", "8f", 0.103, 0.2358, 0.0227], ["B", "8f", 0.1164, 0.2754, 0.3518], ["S", "4e", 0, 0.4565, 0.25], ["S", "8f", 0.0783, 0.0208, 0.271], ["S", "8f", 0.1365, 0.2932, 0.5278], ["S", "8f", 0.2319, 0.3807, 0.3412]]}}, "notes_on_the_results": {"notes": ["Through its 4 S, B shares a corner with 1 B (B–S–B 100°). That count leaves out K.", "The relaxed crystal is itself among the listed phases, one from the Materials Project, and the Materials Project or the COD lists a sample in its space group.", "No moments survive from a start with parallel spins.", "The band gap is indirect, from Γ to a point near k = (1, 0.31, 0). The least direct gap lies at a point near k = (1, 0.18, 0). Here k is in the reciprocal axes of the conventional cell."]}, "run_times": {"relaxation_and_ground_state": ["The learned potential PET-MAD, first guess at the structure, which DFT may not use (22 atoms): 12 s on 4 vCPUs (AMD EPYC).", "r²SCAN single point, 2 runs (22 atoms): 6 s (72 k-points) and 8 s (24 k-points, spin-polarised) on 16 vCPUs (AMD EPYC).", "r²SCAN relaxation (22 atoms, 24 k-points, 6 steps): 8 s on 16 vCPUs (AMD EPYC).", "r²SCAN single point with band energies, 3 runs (22 atoms, 24 k-points): from 6 s (bands at 28 k-points) to 12 s (bands at 64 k-points) on 16 vCPUs (AMD EPYC), summing to 25 s.", "Together these used 13 vCPU-minutes."]}}